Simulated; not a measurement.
{"formula": "HgPdP2O7", "space_group": "C2/c", "property": "effective masses", "method": {"name": "r²SCAN without spin–orbit coupling or phonons, as the bare bands' conductivity masses, averaged over each edge's carriers at 300 K", "program": "The DFT code and BoltzTraP2 26.3.1"}, "notes": ["A carrier's mass is the harmonic mean over directions.", "The distance to the next band is the least at one k-point, among the states within 0.1 eV of the edge.", "Spin–orbit coupling on its heavy atoms can change the masses markedly.", "Coordinates of k are in the reciprocal axes of the conventional cell.", "The remaining notes are on the crystal's structure and ground state.", "In our tests on compounds of Rh, Ir, Pd, Pt or Au with oxygen or a halogen, the gap in r²SCAN was typically 30 to 50% narrower than HSE06's, which may itself be too wide."], "caution": "Some of these results are doubtful; see the notes after them.", "structure": {"cell": {"a": 14.308, "b": 4.903, "c": 8.886, "beta": 101.24}, "sites": [["Hg", "4c", 0.25, 0.25, 0], ["Pd", "4a", 0, 0, 0], ["P", "8f", 0.1011, 0.3649, 0.2761], ["O", "4e", 0, 0.5208, 0.25], ["O", "8f", 0.1047, 0.2212, 0.1247], ["O", "8f", 0.1069, 0.178, 0.4143], ["O", "8f", 0.1782, 0.4181, 0.7976]], "relaxed_in": "r²SCAN", "starting_structure": "a calculated one from the Materials Project"}, "values": {"electron_mass_mₑ": 1.8, "electron_masses_by_direction_mₑ": {"at 9° from the normal to the ab plane": 1.0, "along b": 3.0, "at 9° from a": 3.3}, "electron_density_of_states_mass_mₑ": 3.0, "effective_density_of_conduction_states_at_300_K_per_cm3": 1.3e+20, "conduction_bottom_at": "near k = (0.99, 0.3, 0)", "distance_to_the_next_conduction_band_eV": 0.43, "hole_mass_mₑ": 6.0, "hole_masses_by_direction_mₑ": {"along c": 2.3, "along b": 34, "normal to the bc plane": 39}, "hole_density_of_states_mass_mₑ": 14, "effective_density_of_valence_states_at_300_K_per_cm3": 1.3e+21, "valence_top_at": "Γ", "distance_to_the_next_valence_band_eV": 0.0}, "ground_state": {"method": "r²SCAN", "program": "dft", "energy_above_hull_meV_per_atom": 0, "magnetic_order": "none"}, "notes_on_the_results": {"notes": ["With spin–orbit coupling the valence top is at the zone-boundary point k = (0.5, 0.5, 0), so the holes' masses may differ from these.", "The gap of these bands, 1.76 eV, is well under HSE06's with spin–orbit coupling, 3.38, so their edges may be other states than the real ones, or have other shapes."], "on_the_method": {"known_error": "We have no test on bands as narrow as its holes', whose masses depend strongly on the functional, and whose real carriers often hop as small polarons."}}, "run_times": {"this_property": ["r²SCAN single point with band energies, 5 runs (22 atoms, 36 k-points): from 8 s (bands at 58 k-points) to 28 s (bands at 320 k-points) on 16 vCPUs (AMD EPYC), summing to 98 s.", "r²SCAN single point with band energies (22 atoms, 36 k-points, bands at 1 k-point): 13 s on 4 vCPUs (AMD EPYC).", "BoltzTraP2, band interpolation and Boltzmann transport (22 atoms, 8 bands, 578 irreducible k-points): 5 s on 4 vCPUs (Intel Xeon).", "Together these used 27 vCPU-minutes."]}}